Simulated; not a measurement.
{"formula": "EuZnPH", "space_group": "P6_3mc", "property": "band gap", "method": {"name": "HSE06, without phonons or spin–orbit coupling", "program": "our DFT code", "known_error": "In our tests on three rock-salt chalcogenides of divalent europium, HSE06's gap was 1 to 1.5 eV narrower than the measured one, and we have no test on its other compounds."}, "notes": ["The least direct gap is taken within one spin.", "With divalent europium this gap depends on the code: VASP's is usually about 0.3 eV narrower than our DFT code's.", "HSE06 with spin–orbit coupling isn't set up here for magnets.", "The remaining notes are on the crystal's structure and ground state.", "r²SCAN can make the volume of a compound of divalent Eu 5% too small.", "r²SCAN can choose the wrong magnetic order in a metal."], "caution": "The crystal's structure or ground state is in some doubt; see the notes after the results.", "values": {"band_gap_eV": 0.19, "gap_type": "indirect", "valence_top_at": "Γ", "conduction_bottom_at": "M", "least_direct_gap_eV": 0.84, "least_direct_gap_at": "M", "band_gap_with_spin_orbit_eV": null}, "structure": {"cell": {"a": 4.064, "c": 9.766}, "sites": [["Eu", "2b", "1/3", "2/3", 0], ["Zn", "2a", 0, 0, 0.2481], ["P", "2b", "1/3", "2/3", 0.3107], ["H", "2a", 0, 0, 0.0739]], "relaxed_in": "r²SCAN", "starting_structure": "a guess, made by putting other elements into another crystal's structure, and relaxing or resizing it with learned potentials"}, "ground_state": {"method": "r²SCAN", "program": "our DFT code", "energy_above_hull_meV_per_atom": 0, "band_gap_eV": 0.0, "magnetic_order": "ferromagnetic"}, "notes_on_the_results": {"notes": ["Both edges belong to the majority spin.", "The remaining notes are on the crystal's structure and ground state.", "r²SCAN puts europium's filled 4f states too high, which often closes a gap, and then makes its magnetic order unreliable. In that functional the crystal's electrons nearly fill whole bands, so the real one may well be a semiconductor."]}, "run_times": {"this_property": ["Our DFT code, HSE06 single point with band energies, 3 runs (8 atoms, 147 k-points, spin-polarised): from 41 s to 91 s (both of those: bands at 7 k-points) on 16 vCPUs, summing to 3.0 min.", "Our DFT code, PBEsol+U single point, 2 runs (8 atoms, 32 k-points, spin-polarised): 6 to 7 s each on 4 vCPUs (Intel Xeon).", "Our DFT code, PBEsol+U search for the lowest filling of the orbitals (8 atoms, 32 k-points, spin-polarised, light settings): 16 s on 4 vCPUs (Intel Xeon).", "Together these used 50 vCPU-minutes."]}}